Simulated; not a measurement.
{"step": "Hf(N(CH3)2)3(Cp)* → Hf(cyclo[CCHCHCHCH])(N(CH3)2)3* + H*", "abbreviations": {"Cp": "cyclopentadienyl, C5H5"}, "face": "HfN(100)", "about": "Part of a network of reactions for the thermal atomic layer deposition of HfN on itself. The slab was cut from the crystal at rev-vdW-DF2's lattice (a = 4.529 Å), and is 6.9 Å thick, with its lowest 50% of atoms held and Hf and N outermost. In rev-vdW-DF2 it had the lowest surface energy of 6 endings with the film's own formula, of 6 low-index faces that aren't polar, each in its smallest cell. In rev-vdW-DF2's tests of this slab with Cl, CO and an adatom, a finer k-mesh than the energies' moved an energy of adsorption by up to 0.02 eV (1.1%), a wider cell (where the site was the same) by 0.01 eV (0.6%), and more held layers by 0.07 eV (3.0%), where the percentages are of those energies' mean size. Its low work function can bring the program's warning of density in the vacuum, but 7.5 Å more vacuum moved the energies of NH₃, NH₂ and Br by at most 0.001 eV (0.1% of their binding). Vibrations are taken on a rigid slab, so by the reduced mass the stretch of a bond to one of its N, other than H's, can be a quarter or more too low.", "method": "Plane-wave PAW DFT in our DFT code. rev-vdW-DF2 made the structures and vibrations, from starts that learned potentials proposed, and r²SCAN+rVV10, optB88-vdW and RPBE are single points on those structures. optB88-vdW is close kin to rev-vdW-DF2, so their agreement shows little, and RPBE has no dispersion, so it binds large fragments too weakly. A star marks what is adsorbed. Each fragment is alone in its cell on a clean face, where a film that grows is crowded and rough. Energies are electronic, with no zero-point energy unless they say so. The slab is Hf60N60, with its lowest 60 atoms held, in a cell of 1.54 nm² by 27.5 Å, with a dipole correction. Its k-mesh is 2×2 shifted for structures and 3×3 shifted for energies, which are extrapolated from a Gaussian smearing of 0.2 eV. Each energy had a search for lower electronic states. rev-vdW-DF2's also tested for a magnet, and the other methods have spin only where it found one. Wavenumbers are with the slab held still, so by the reduced mass the stretch of a bond to one of its atoms is too low, by up to about half where that atom is much the lighter. Reactants and products are each at their lowest found, and apart, from runs that aren't among those timed here. For a metal complex that any cycle doses, a whole silane, H2, O2, O3 and N2O, that is only among the forms in which it lands from the gas. Free molecules and solids were relaxed in rev-vdW-DF2 too, in cells and meshes of their own, and each method has one cutoff for them and the slab. Atoms count as bonded within 1.22 times the sum of their covalent radii plus 0.1 Å, and hollows of different stacking aren't told apart.", "search": "The learned potential PET-MAD began 18 scans and 40 guesses with the bonds half made, and refined the lowest, which it also tried at 24 other places. Another learned potential climbed from 32 copies of the lowest tops. DFT tried 1 of the lowest paths, and a lower one may exist. Moves between sites and conformers are taken to be faster than the step. One calculator jumped between all these structures, which is the likely cause of any warning on its trajectory's energy.", "known_errors": ["Against 15 barriers of small molecules on Ru, Rh, Ir and NiAl, derived from measurements (three are those of functionals that match molecular beams, one of them RPBE), the mean absolute error was 0.41 eV (46% of the mean size) in rev-vdW-DF2, 0.50 (55%) in r²SCAN+rVV10, 0.35 (39%) in optB88-vdW and 0.16 (18%) in RPBE. On average rev-vdW-DF2 put the 7 from the gas 0.56 eV (77%) too low, the 5 splittings on the surface 0.29 eV (31%) too low and the 3 recombinations 0.28 eV (22%) too high. In rev-vdW-DF2, 29 differences between them of over 0.2 eV (0.87 on average) were 58% off, and 86% had the right sign. So rev-vdW-DF2 missed our pass mark (0.2 eV and 25%, with differences under 50% off and 85% right in sign). RPBE met it. Trends between faces are barely tested. No measured case had a halogen, a precursor or a large ligand, or was on Mo or a silicide.", "In all 26 whole reactions that were checked against tabulated enthalpies (of metal halides, carbonyls and RuO₄), all four methods put the way from the gaseous precursor to the film too far uphill, by a mean 1.6 to 1.9 eV a molecule (47% to 57% of the mean size). Their spread doesn't show this error, and how it's shared among the steps is unknown.", "A random 162 steps were searched again on PET-MAD alone, about three times as hard and from another seed. In rev-vdW-DF2 its top was over 0.1 eV lower (about 14% of a typical barrier) in 24, and that much higher in 11. Only 10 of the lower ones were converged saddles that lead to the products, and those were at most 0.5 eV lower.", "As a test of the program alone, VASP made r²SCAN+rVV10 single points on the same structures for 1099 steps of smaller fragments without spin. Its barriers differed from our DFT code's by a mean 0.004 eV (0.6% of their mean size), and by at most 0.03."], "outcome": "The top is a saddle that was converged on DFT's forces, with a negative curvature along its mode. DFT relaxations from its two sides gave the structures before and after it. Those could stop at 0.05 eV/Å, so either may be a shelf and no true minimum.", "top_above_the_reactants_eV": {"rev-vdW-DF2": 0.8, "r²SCAN+rVV10": 0.7, "optB88-vdW": 0.82, "RPBE": 0.61, "range": "0.21 eV, 29% of their mean size (0.12 eV without RPBE)"}, "top_above_the_free_molecule_eV": {"rev-vdW-DF2": -1.54, "r²SCAN+rVV10": -2.29, "optB88-vdW": -1.83, "RPBE": 1.46, "range": "3.75 eV, 211% of their mean size (0.75 eV without RPBE)", "signs": "differ, but only by RPBE's"}, "reaction_energy_eV": {"rev-vdW-DF2": -1.26, "r²SCAN+rVV10": -1.48, "optB88-vdW": -1.4, "RPBE": -1.69, "range": "0.43 eV, 30% of their mean size (0.22 eV without RPBE)", "signs": "agree"}, "rates": {"about": "By transition-state theory, at kT/h over the highest in free energy of the top and the two sides, with no tunnelling, diffusion or count of equivalent paths. Where two fragments meet, a constant is per site, and is to be multiplied by both coverages. The adsorbate's atoms vibrate harmonically on a rigid slab, with imaginary modes and those under 50 cm⁻¹ raised to that, which understates the entropy of what is loosely bound.", "°C": [200, 300, 400], "forward": {"rev-vdW-DF2_zero_point_change_to_the_top_eV": -0.25, "rev-vdW-DF2_prefactor_over_the_top_at_300_°C_per_s": "4.7e+12", "log10_rate_constant_per_s": {"rev-vdW-DF2": [6.7, 7.8, 8.6], "r²SCAN+rVV10": [7.7, 8.7, 9.3], "optB88-vdW": [6.5, 7.7, 8.5], "RPBE": [8.7, 9.5, 10.1], "range": [2.2, 1.8, 1.6], "range_without_RPBE": [1.2, 1.0, 0.8]}}, "backward": {"rev-vdW-DF2_zero_point_change_to_the_top_eV": 0.0, "rev-vdW-DF2_prefactor_over_the_top_at_300_°C_per_s": "3.3e+11", "log10_rate_constant_per_s": {"rev-vdW-DF2": [-10.5, -6.7, -4.0], "r²SCAN+rVV10": [-11.7, -7.7, -4.9], "optB88-vdW": [-12.1, -8.0, -5.1], "RPBE": [-13.0, -8.7, -5.8], "range": [2.5, 2.0, 1.8], "range_without_RPBE": [1.6, 1.3, 1.1]}}, "from_the_gas": {"about": "Of an ideal gas that is trapped at every collision, and then either leaves or takes this step, on 15 sites a nm².", "collisions_per_site_and_s_at_10_Pa": [4200.0, 3800.0, 3500.0], "log10_chance_per_collision": {"rev-vdW-DF2": [0.0, 0.0, 0.0], "r²SCAN+rVV10": [0.0, 0.0, 0.0], "optB88-vdW": [0.0, 0.0, 0.0], "RPBE": [-23.8, -21.3, -19.5], "range": [23.8, 21.3, 19.5], "range_without_RPBE": [0.0, 0.0, 0.0]}}}, "in_rev-vdW-DF2": {"apart": {"Hf(N(CH3)2)3(Cp)*": "Hf to 4 Hf and 1 N; N to 1 Hf (×3)", "Hf(cyclo[CCHCHCHCH])(N(CH3)2)3*": "Hf to 3 Hf and 1 N; N to 1 Hf (×2); C to 1 Hf (×3)", "H*": "H to 1 Hf"}, "along_the_path": {"before": {"eV_against_the_top_on_the_structures_mesh": -0.49, "parting_C29–H30_Å": 1.12, "bonded": "Hf to 4 Hf and 1 N; N to 1 Hf (×2); C to 1 Hf (×2); H to 1 Hf (×2)"}, "top": {"eV_against_the_top_on_the_structures_mesh": 0.0, "parting_C29–H30_Å": 1.55, "bonded": "Hf to 3 Hf and 1 N; N to 1 Hf (×2); C to 1 Hf (×2); H to 1 Hf (×2)"}, "after": {"eV_against_the_top_on_the_structures_mesh": -1.07, "parting_C29–H30_Å": 3.41, "bonded": "Hf to 2 Hf; N to 1 Hf (×2); C to 1 Hf; H to 1 Hf (×2)"}}, "at_the_top": {"bonds_to_the_slab_Å": {"Hf1–N(s)": [2.8], "Hf1–Hf(s)": [3.4, 3.45, 3.73], "N6–Hf(s)": [2.35], "N24–Hf(s)": [2.37], "C29–Hf(s)": [2.31], "H30–Hf(s)": [2.07], "C31–Hf(s)": [2.69], "H32–Hf(s)": [2.2]}, "own_bonds_Å": {"Hf1–N6": 2.28, "C2–N6": 1.48, "N6–C7": 1.47, "Hf1–N15": 2.12, "C11–N15": 1.45, "N15–C16": 1.45, "Hf1–N24": 2.28, "C20–N24": 1.48, "N24–C25": 1.47, "Hf1–C29": 2.42, "Hf1–C31": 2.38, "C29–C31": 1.49, "Hf1–C33": 2.56, "C31–C33": 1.46, "Hf1–C35": 2.62, "C33–C35": 1.4, "Hf1–C37": 2.48, "C29–C37": 1.45, "C35–C37": 1.42}, "bader_charge_e": -1.36, "bader_charges_e": {"Hf1": 2.16, "C2": 0.28, "N6": -1.21, "C7": 0.32, "C11": 0.35, "N15": -1.13, "C16": 0.34, "C20": 0.28, "N24": -1.21, "C25": 0.33, "C29": -0.49, "C31": -0.38, "C33": -0.17, "C35": -0.08, "C37": -0.19}, "work_function_eV": {"clean": 2.87, "with_it": 2.91}, "d_band_centre_of_the_bonded_atoms_when_clean_eV": 1.44, "largest_move_of_a_slab_atom_Å": 0.3, "wavenumbers_cm-1": "1035i 50 58 68 79 99 113 124 136 143 164 189 191 199 209 213 224 228 234 239 250 258 266 268 275 287 293 308 345 356 361 393 428 440 470 476 520 570 592 721 736 771 801 837 863 882 887 902 938 941 1007 1010 1032 1040 1048 1050 1054 1065 1077 1081 1085 1098 1101 1103 1112 1120 1126 1187 1191 1208 1212 1311 1356 1359 1368 1377 1382 1385 1395 1399 1411 1413 1421 1424 1429 1436 1437 1440 1449 1453 1456 1462 2675 2676 2779 2803 2813 2846 2852 2852 2869 2913 2917 2959 2968 2996 3009 3021 3031 3058 3074 3096 3107 3122", "structure_Å": "Hf1 0.00 0.00 2.78; C2 -2.38 2.12 2.79; H3 -2.45 2.20 3.89; H4 -3.35 2.46 2.37; H5 -1.59 2.80 2.46; N6 -2.11 0.74 2.33; C7 -3.26 -0.09 2.71; H8 -3.13 -1.13 2.40; H9 -3.48 -0.05 3.79; H10 -4.20 0.31 2.23; C11 -1.39 0.75 5.57; H12 -2.30 0.51 5.02; H13 -1.24 -0.05 6.32; H14 -1.57 1.68 6.14; N15 -0.23 0.88 4.70; C16 0.91 1.08 5.57; H17 0.99 0.27 6.33; H18 1.86 1.09 5.02; H19 0.83 2.03 6.13; C20 1.26 2.93 2.87; H21 1.28 2.97 3.97; H22 2.00 3.66 2.48; H23 0.26 3.23 2.54; N24 1.59 1.58 2.35; C25 2.98 1.31 2.73; H26 3.68 2.04 2.24; H27 3.16 1.45 3.81; H28 3.29 0.30 2.44; C29 -0.22 -2.36 2.31; H30 -0.47 -3.75 1.66; C31 1.22 -2.02 2.45; H32 2.00 -2.58 1.89; C33 1.50 -1.77 3.86; H34 2.48 -1.55 4.29; C35 0.30 -1.91 4.56; H36 0.17 -1.73 5.63; C37 -0.75 -2.20 3.64; H38 -1.79 -2.33 3.93; Hf(s) -1.82 0.74 0.00; Hf(s) 1.32 1.57 0.00; Hf(s) -1.01 -2.44 0.15; N(s) 0.13 -0.39 0.01; Hf(s) 2.07 -1.56 -0.05"}}, "notes": ["Whatever has over nine atoms other than H is in a wider cell than the rest. Each energy is taken against its own cell's clean slab.", "In RPBE the reactant lies above the free molecule at this structure, so that method's rates here mean little."], "doubts": ["Some of these results are doubtful; see the notes after them."], "notes_on_the_results": {"doubts": ["Hf(cyclo[CCHCHCHCH])(N(CH3)2)3* has a ring that lies on the slab, and holds its Hf by only one carbon, so it's well on the way to splitting."]}, "run_times": ["a search for a fragment's poses with the learned potential PET-MAD (158 atoms): 2,225 s on 16 vCPUs (AMD EPYC).", "a search for a step's saddles with the learned potential PET-MAD (158 atoms): 5,703 s on 16 vCPUs (Intel Xeon).", "rev-vdW-DF2 search for a saddle and its ends in our DFT code, with the learned potential PET-MAD choosing the steps, 2 runs (158 atoms): 2,345 to 4,746 s each on 16 vCPUs (AMD EPYC, Intel Xeon).", "rev-vdW-DF2 relaxation of a slab in our DFT code (120 atoms): 125 s on 16 vCPUs (AMD EPYC).", "a run of our DFT code that needed more memory, 2 runs (120 to 158 atoms): 228 to 345 s each on 16 vCPUs (AMD EPYC).", "rev-vdW-DF2 single point on a slab in our DFT code, with a search for lower electronic states, 2 runs (120 to 158 atoms): 542 to 1,102 s each on 32 vCPUs (AMD EPYC, Intel Xeon).", "r²SCAN+rVV10 single point on a slab in our DFT code, with a search for lower electronic states, 2 runs (120 to 158 atoms): 625 to 994 s each on 16 vCPUs (AMD EPYC, Intel Xeon).", "optB88-vdW single point on a slab in our DFT code, with a search for lower electronic states, 2 runs (120 to 158 atoms): 239 to 323 s each on 16 vCPUs (AMD EPYC, Intel Xeon).", "RPBE single point on a slab in our DFT code, with a search for lower electronic states, 2 runs (120 to 158 atoms): 226 to 512 s each on 16 vCPUs (Intel Xeon).", "rev-vdW-DF2 single point on a slab in our DFT code, with a search for lower electronic states (120 atoms): 122 s on 16 vCPUs (AMD EPYC).", "searches for saddles and their ends with a learned potential, and not DFT (158 atoms): 25 s on one shared H100.", "rev-vdW-DF2 force constants of an adsorbate by finite differences in our DFT code, 7 runs (158 atoms): 1,449 to 3,234 s each on 16 vCPUs (AMD EPYC, Intel Xeon)."]}